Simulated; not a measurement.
{"formula": "Cu3VTe2Se2", "space_group": "Cmm2", "property": "dielectric response", "method": {"name": "r²SCAN perturbation theory, at 0 K", "program": "dft", "known_error": "In our tests against measurements, in r²SCAN, electronic permittivities over 5, in transition metals' compounds, were typically 16% too high (12 crystals), and static ones under 20 in those compounds were 13% off (10, mostly measured at room temperature)."}, "notes": ["In our tests on crystals that have gaps under 1.5 eV and no Pb or Bi, the electronic permittivity was up to 40% off.", "Our six compounds of Cu had electronic permittivities 15 to 38% too high.", "The indices and the reflectance, at normal incidence, hold well below the gap and above the vibrations, and the polarisability is by Clausius and Mossotti's relation. A single permittivity is a mean over directions, and the single index and the reflectance follow from the mean electronic permittivity. The principal indices are listed lowest first, and the birefringence is their spread.", "Tensors have x along a and y in the plane of a and b, and a Born tensor is that of the atom at its site's listed position, with a row for each direction of the field. An element's sites are numbered in the structure's order.", "The listed frequencies are harmonic, at Γ and transverse, with each degenerate set given once. Stability away from Γ wasn't calculated.", "The static permittivity is for a cell that keeps its shape, so it leaves out any part from a piezoelectric strain.", "The values leave out spin–orbit coupling.", "The remaining notes are on the crystal's structure and ground state.", "r²SCAN puts Cu's and Ag's filled d levels too high, so such a compound's gap is typically 0.6 to 1.1 eV too narrow, and can close."], "caution": "Some of these results are doubtful; see the notes after them.", "values": {"static_permittivity": 9.56, "electronic_permittivity": 9.0, "ionic_permittivity": 0.56, "refractive_index": 3.0, "principal_refractive_indices": [2.947, 2.962, 3.088], "birefringence": 0.142, "reflectance_below_the_gap": 0.25, "electronic_polarisability_Å3_per_formula_unit": 33.0, "static_permittivity_tensor": [[10.0, 0, 0], [0, 9.46, 0], [0, 0, 9.19]], "electronic_permittivity_tensor": [[9.54, 0, 0], [0, 8.78, 0], [0, 0, 8.68]], "born_charges_e": [{"site": "Cu1", "mean": 0.21, "tensor": [[0.2, 0, 0], [0, 0.2, 0], [0, 0, 0.23]]}, {"site": "Cu2", "mean": 0.22, "tensor": [[0.19, 0.02, 0], [0.03, 0.25, 0], [0, 0, 0.22]]}, {"site": "V", "mean": 0.88, "tensor": [[0.9, 0, 0], [0, 0.83, 0], [0, 0, 0.91]]}, {"site": "Te", "mean": -0.22, "tensor": [[-0.93, 0, -1.01], [0, 0.46, 0], [-0.91, 0, -0.2]]}, {"site": "Se", "mean": -0.54, "tensor": [[0.19, 0, 0], [0, -1.22, 1.01], [0, 1.02, -0.58]]}], "infrared_active_frequencies_cm-1": [67, 73, 111, 117, 123, 159, 160, 160, 163, 178, 183, 198, 198, 203, 206, 304, 327, 340], "permittivity_that_each_adds": [0.01, 0.01, 0.11, 0.12, 0.18, 0.01, 0.0, 0.0, 0.0, 0.0, 0.0, 0.0, 0.0, 0.0, 0.0, 0.03, 0.04, 0.04], "other_optical_frequencies_cm-1": [70, 159, 193], "highest_polar_longitudinal_frequency_cm-1": 342}, "structure": {"cell": {"a": 8.005, "b": 8.27, "c": 5.734}, "sites": [["Cu", "2a", 0, 0, 0], ["Cu", "4c", 0.25, 0.25, 0.4843], ["V", "2a", 0, 0, 0.4897], ["Te", "4d", 0.2613, 0, 0.7469], ["Se", "4e", 0, 0.2317, 0.2541]], "relaxed_in": "r²SCAN", "starting_structure": "a calculated one from the Materials Project"}, "ground_state": {"method": "r²SCAN", "program": "dft", "energy_above_hull_meV_per_atom": 2, "magnetic_order": "none"}, "notes_on_the_results": {"notes": ["The k-mesh may be coarse for the vibrations. It wasn't refined further, since a small error in their forces would change the static permittivity by under 4%.", "The least direct gap is only 1.12 eV in r²SCAN, whose gaps are usually too narrow, so the electronic permittivity and the figures that grow with it may be too large. In our tests r²SCAN's ε∞ was 7% above measurement in GaAs, but 29% in Cu₂O, whose band edge has d states.", "Of the 0.56 that the ions add to the mean permittivity, 0.18 comes from the vibration at 123 cm⁻¹ (kinetic energy 54% Se, 27% Cu and 11% Te), 0.12 from that at 117 cm⁻¹ (54% Te, 26% Cu and 16% Se) and 0.11 from that at 111 cm⁻¹ (50% Te, 34% Cu and 14% Se). The polar vibrations' mean frequency, weighted by what each adds and taken over inverse squares, is 130 cm⁻¹. That leaves out those under 111 cm⁻¹, which together add only 0.02.", "The lowest optical vibration's kinetic energy is 49% Te, 41% Cu and 10% Se, and the highest one's 71% V and 26% Se."]}, "run_times": {"this_property": ["r²SCAN DFPT Γ-point phonons, permittivity and Born charges with their ground state (8 atoms, 128 k-points, further k-points of its own for the field's response): 68 s on 16 vCPUs (AMD EPYC)."]}}